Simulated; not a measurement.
{"formula": "CdBeTe2", "space_group": "P-4m2", "property": "band gap under pressure", "method": {"name": "r²SCAN+rVV10, from cells of slightly less and more volume with the shape and atoms relaxed, at 0 K", "program": "dft", "known_error": "In our tests of r²SCAN on nine mostly stiff crystals without moments, the gap's dE/d ln V was on average 1.0 eV from the measured one and its dE/dP 7 meV per GPa, though a soft crystal's error per GPa can be many times that."}, "notes": ["The slopes leave out spin–orbit coupling, which can change them.", "The remaining notes are on the crystal's structure and ground state.", "The gap in r²SCAN+rVV10 is typically 20 to 30% too narrow, by our tests.", "With spin–orbit coupling a gap in r²SCAN+rVV10 is usually too narrow, so it needn't be nearer the real one than the gap without."], "structure": {"cell": {"a": 4.233, "c": 6.265}, "sites": [["Cd", "1a", 0, 0, 0], ["Be", "1c", 0.5, 0.5, 0.5], ["Te", "2g", 0, 0.5, 0.2901]], "relaxed_in": "r²SCAN+rVV10", "starting_structure": "a calculated one from the Open Quantum Materials Database"}, "values": {"gap_slope_with_pressure_meV_per_GPa": -38.5, "gap_slope_with_log_volume_eV": 1.94, "least_direct_gap_slope_with_log_volume_eV": -4.04, "hydrostatic_bulk_modulus_GPa": 50.4}, "ground_state": {"method": "r²SCAN+rVV10", "program": "dft", "energy_above_hull_meV_per_atom": 57, "band_gap_eV": 1.91, "band_gap_with_spin_orbit_eV": 1.64, "magnetic_order": "none"}, "notes_on_the_results": {"notes": ["With 2% less and more volume (steps of 0.02 in ln V), and the shape and atoms relaxed, the pressure changes by +1.05 and −0.97 GPa, which is a bulk modulus of 50.4 GPa. Each 1% of volume changes a by 0.38% and c by 0.25%.", "The r²SCAN+rVV10 gap changes by −39 meV when squeezed and by +38 meV when stretched, so dE/d ln V is 1.94 eV and dE/dP is −38.5 meV per GPa.", "The least direct gap changes by +81 meV when squeezed and by −80 meV when stretched, so its dE/d ln V is −4.04 eV and its dE/dP is 80.0 meV per GPa.", "The remaining notes are on the crystal's structure and ground state.", "Another structure of this formula, one built by analogy in space group I-42d, lies 39 meV per atom below the crystal."]}, "run_times": {"this_property": ["r²SCAN+rVV10 relaxation in a fixed cell, 5 runs (4 atoms, 384 k-points): from 12 s (1 step) to 21 s (3 steps) on 4 vCPUs (AMD EPYC), summing to 74 s.", "r²SCAN+rVV10 single point with band energies, 3 runs (4 atoms, bands at 42 k-points): from 5 s to 6 s (both of those: 96 k-points) on 4 vCPUs (AMD EPYC), summing to 16 s.", "Together these used 6.0 vCPU-minutes."]}}